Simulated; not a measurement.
{"formula": "Nb5Ga3", "space_group": "I4/mcm", "property": "relaxed structure and ground state", "method": {"name": "BLYP", "program": "dft", "in_general": "The crystal is relaxed with density functional theory in a plane-wave PAW code, using BLYP, a GGA functional, with spin. DFT starts from a learned potential's guess (PET-MAD or PET-OMat) where that lies near the starting structure, and from the starting structure too where the guess goes far. A few collinear magnetic orders are tried wherever a moment survives, and the relaxation keeps the starting symmetry unless such an order lowers it. All this is at 0 K, for perfectly ordered crystals, without zero-point energy, spin–orbit coupling, a Hubbard U or long-range dispersion forces."}, "structure": {"cell": {"a": 10.488, "c": 5.155}, "sites": [["Nb", "4b", 0, 0.5, 0.25], ["Nb", "16k", 0.0753, 0.2221, 0], ["Ga", "4a", 0, 0, 0.25], ["Ga", "8h", 0.1656, 0.6656, 0]], "relaxed_in": "BLYP", "starting_structure": "a calculated one from the Alexandria database", "before_relaxation": {"space_group": "I4/mcm", "cell": {"a": 10.311, "c": 5.068}, "sites": [["Nb", "4b", 0, 0.5, 0.25], ["Nb", "16k", 0.0754, 0.2207, 0], ["Ga", "4a", 0, 0, 0.25], ["Ga", "8h", 0.1652, 0.6652, 0]]}}, "values": {"volume_Å3_per_atom": 17.72, "density_g_per_cm3": 7.89, "formation_energy_eV_per_atom": -0.225, "band_gap_eV": 0.0, "magnetic_order": "none"}, "notes_on_the_results": {"notes": ["Relaxed Nb₅Ga₃: space group I4/mcm, 16 atoms in the primitive cell, 17.72 Å³ per atom, 7.89 g/cm³", "Neighbours: Nb1 has 10 Nb (2 at 2.58 and 8 at 3.28 Å) and 4 Ga at 2.77 Å. Nb2 has 6 Ga (3 at 2.78, 1 at 2.79 and 2 at 2.99 Å) and 9 Nb at 3.01 to 3.48 Å. Ga1 has 2 Ga at 2.58 Å and 8 Nb at 2.78 Å. Ga2 has 10 Nb at 2.77 to 2.99 Å.", "Formation energy: −0.225 eV per atom, from bcc Nb (space group Im-3m) and α-Ga (space group Cmce).", "Magnetism: no moments. No lower state came from starting with parallel or opposed spins.", "Band gap (BLYP): none, so it is a metal. The density of states at the Fermi level, averaged over about 0.1 eV, is 0.64 per eV per atom."]}, "run_times": {"this_calculation": ["The learned potential PET-MAD, first guess at the structure, which DFT may not use (16 atoms): 9 s on 4 vCPUs (Intel Xeon).", "BLYP single point, 9 runs (16 atoms): from 8 s (45 k-points, spin-polarised) to 26 s (160 k-points, spin-polarised, light settings) on 4 vCPUs (AMD EPYC), summing to 2.3 min.", "BLYP single point, 2 runs (32 atoms, 80 k-points, spin-polarised, light settings): 14 to 16 s each on 16 vCPUs (AMD EPYC).", "BLYP relaxation (16 atoms, 160 k-points, 6 steps): 7 s on 16 vCPUs (AMD EPYC).", "BLYP single point with band energies (16 atoms, 160 k-points, bands at 129 k-points): 13 s on 16 vCPUs (AMD EPYC).", "Together these used 23 vCPU-minutes."]}}